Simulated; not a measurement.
{"formula": "Mn4ZnSiC2", "space_group": "P-6m2", "property": "optical response and colour of a metal", "method": {"name": "r²SCAN", "program": "dft", "known_error": "In our tests on 21 metals, its reflectance near 633 nm missed the measured one by 4 percentage points in the median, but by 19 to 28 in copper, TiN and AuAl₂, and in an earlier test by 38 in VN."}, "notes": ["The spectrum is that of independent particles, without local fields or spin–orbit coupling. The free electrons' damping isn't calculated, but taken as 0.1 eV. The transitions between bands are smeared by 0.1 eV, and their lifetimes, which would smooth peaks and dips, are left out.", "A reflectance is a flat surface's at normal incidence, and the colour is that of its mirror reflection in daylight. They and ε are means over polarisations. The film is free-standing and has that mean ε, and the sunlight is AM1.5G. The sphere is far smaller than the wavelength, and a value for a range is a mean over photon energy.", "These are the figures of the magnetic order that is given, and can change much with that order. The plasma energy and colour can be far off if the moments are false.", "The remaining notes are on the crystal's structure and ground state.", "r²SCAN can give a metal moments that are too large, or that the real one lacks, and can choose the wrong order."], "caution": "Some of these results are doubtful; see the notes after them.", "structure": {"cell": {"a": 2.84, "c": 12.513}, "sites": [["Mn", "2g", 0, 0, 0.3467], ["Mn", "2h", "1/3", "2/3", 0.1703], ["Zn", "1a", 0, 0, 0], ["Si", "1d", "1/3", "2/3", 0.5], ["C", "2i", "2/3", "1/3", 0.2558]], "relaxed_in": "r²SCAN", "starting_structure": "a calculated one from the Open Quantum Materials Database"}, "values": {"unscreened_plasma_energy_of_free_electrons_eV": null, "polarisation_of_plasmon_and_onset": "none, as they are those of the mean ε", "lowest_plasmon_eV": null, "interband_onset_eV": null, "reflectance_percent": {"450 nm": 49, "550 nm": 56, "633 nm": 54, "650 nm": 54}, "permittivity_at_633_nm": {"ε1": 7.1, "ε2": 26}, "interband_ε2": {"0.5 eV": 70, "0.75 eV": 86, "1 eV": 44, "1.25 eV": 23, "1.5 eV": 24, "2 eV": 26, "3 eV": 14, "5 eV": 11}, "colour_CIELAB": {"L*": 79, "a*": -3, "b*": 6, "C*": 6}, "sunlight_absorbed_by_an_opaque_piece_percent": 44, "daylight_through_a_10_nm_film_percent": 19, "width_of_hyperbolic_range_eV": 0.0, "absorption_of_a_small_sphere_in_water_um2_per_um3": {"400 to 700 nm": 13, "700 to 1350 nm": 4.9}, "mean_interband_ε2_from_800_to_2500_nm": 49}, "ground_state": {"method": "r²SCAN", "program": "dft", "energy_above_hull_meV_per_atom": 86, "magnetic_order": "antiferromagnetic"}, "notes_on_the_results": {"notes": ["In this method it is a semimetal, whose few free carriers depend on how the Fermi level is smeared. Their plasma energy comes out about 1.3 eV (1.3 across c and 1.2 along c), which is too rough to count as a value, and the plasmon gets none either.", "Up to 8 eV, the mean ε₂ of the transitions between bands has local peaks of 88 at 0.7 eV and 16 at 4.1 eV. It is already over 1 at 0.3 eV, the lowest energy that is looked at, so no onset is given.", "At 633 nm, depending on the polarisation, it reflects 56% across c and 51% along c, a contrast of 5 points.", "Between 0.5 and 5 eV, a small sphere of it in water absorbs with its most prominent peak at 3.31 eV, where its cross-section for each volume is 25 μm² per μm³ and ε is 1.5 + 10i for the polarisation that absorbs most. By 5 eV that cross-section has risen further, to 46. The sphere's plasmon needs ε₁ near −3.5 and a small ε₂.", "From 4.15 eV to 4.77 eV, ε₁ is negative for one polarisation and positive for another, and that is the widest of several such stretches. But to count as hyperbolic it has to be larger in size than ε₂ in both, and no such range is 0.05 eV wide. Within that stretch it comes nearest at 4.35 eV, where ε is −3.1 + 15i across c and 3.0 + 15i along c."]}, "run_times": {"this_property": ["r²SCAN single point with independent-particle optics (8 atoms, 1,156 k-points, 93 bands, k·p interpolation between the k-points, spin-polarised): 37 s on 16 vCPUs (AMD EPYC)."]}}